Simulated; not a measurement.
{"formula": "Nb2RhTe4", "space_group": "C2/m", "property": "optical response and colour of a metal", "method": {"name": "r²SCAN", "program": "dft", "known_error": "In our tests on 21 metals, its reflectance near 633 nm missed the measured one by 4 percentage points in the median, but by 19 to 28 in copper, TiN and AuAl₂, and in an earlier test by 38 in VN."}, "notes": ["The spectrum is that of independent particles, without local fields or spin–orbit coupling. The free electrons' damping isn't calculated, but taken as 0.1 eV. The transitions between bands are smeared by 0.1 eV, and their lifetimes, which would smooth peaks and dips, are left out.", "A reflectance is a flat surface's at normal incidence, and the colour is that of its mirror reflection in daylight. They and ε are means over polarisations. The film is free-standing and has that mean ε, and the sunlight is AM1.5G. The sphere is far smaller than the wavelength, and a value for a range is a mean over photon energy. The dip is the lowest clear local minimum from 390 to 750 nm, and its place is only rough.", "The lowest plasmon is taken as the first energy at which ε₁ rises through zero with an ε₂ under 2, or under 5 if that zero is sharp. The strongest peak of energy loss can lie far higher. Over 8 eV ε₁ often grazes zero, so the plasmon can be many eV wide, and another zero could have counted. Its energy hasn't been tested against measurement."], "structure": {"cell": {"a": 14.317, "b": 3.742, "c": 6.79, "beta": 116.13}, "sites": [["Rh", "2a", 0, 0, 0], ["Nb", "4i", 0.2573, 0, 0.3258], ["Te", "4i", 0.0962, 0, 0.439], ["Te", "4i", 0.3633, 0, 0.0231]], "relaxed_in": "r²SCAN", "starting_structure": "a calculated one from the Alexandria database"}, "values": {"unscreened_plasma_energy_of_free_electrons_eV": 2.44, "least_unscreened_plasma_energy_over_polarisations_eV": 2.36, "polarisation_of_plasmon_and_onset": "none, as they are those of the mean ε", "lowest_plasmon_eV": 19.11, "interband_onset_eV": null, "reflectance_percent": {"450 nm": 47, "550 nm": 45, "633 nm": 43, "650 nm": 43}, "permittivity_at_633_nm": {"ε1": 8.8, "ε2": 15}, "dip_in_reflectance": {"wavelength_nm": 650, "reflectance_percent": 43}, "interband_ε2": {"0.5 eV": 41, "0.75 eV": 24, "1 eV": 20, "1.25 eV": 20, "1.5 eV": 16, "2 eV": 15, "3 eV": 15, "5 eV": 9.7}, "colour_CIELAB": {"L*": 73, "a*": -1, "b*": -2, "C*": 2}, "sunlight_absorbed_by_an_opaque_piece_percent": 53, "daylight_through_a_10_nm_film_percent": 28, "width_of_hyperbolic_range_eV": 0.0, "absorption_of_a_small_sphere_in_water_um2_per_um3": {"400 to 700 nm": 12, "700 to 1350 nm": 5.6}, "mean_interband_ε2_from_800_to_2500_nm": 22}, "ground_state": {"method": "r²SCAN", "program": "dft", "energy_above_hull_meV_per_atom": 60, "magnetic_order": "none"}, "notes_on_the_results": {"notes": ["The free electrons' plasma energy is 2.44 eV (2.5 at 56° from c, 2.4 along b and 2.4 at 30° from a). The mean ε₁ first rises through zero at 0.69 eV, but with an ε₂ of 28 that is too damped to count as a plasmon. The lowest zero that is sharp, or has little loss, is the plasmon at 19.11 eV.", "The mean ε₂ of the transitions between bands is already over 1 at 0.3 eV, the lowest energy that is looked at, so no onset is given. A clear window, in which it stays under 1 just above the plasmon, is looked for only where the plasmon lies under 5 eV.", "At 633 nm, by axis, ε is 6.7 + 20i along b, 6.9 + 11i at 13° from a and 13 + 13i at 13° from c. Depending on the polarisation, the reflectance runs from 37 to 49%, a contrast of 12 points.", "The absorption of a small sphere of it in water has no strong, clear peak between 0.5 and 5 eV, but rises to 45 μm² per μm³ by 5 eV. The sphere's plasmon needs ε₁ near −3.5 and a small ε₂.", "From 5.68 eV to 6.14 eV, ε₁ is negative for one polarisation and positive for another, and that is the widest of several such stretches. But to count as hyperbolic it has to be larger in size than ε₂ in both, and no such range is 0.05 eV wide. Within that stretch it comes nearest at 5.96 eV, where ε is −2.3 + 9.7i at 15° from a and 0.38 + 7.7i at 12° from c."]}, "run_times": {"this_property": ["r²SCAN single point with independent-particle optics (7 atoms, 384 k-points, 117 bands, k·p interpolation between the k-points): 2.0 min on 4 vCPUs (AMD EPYC)."]}}